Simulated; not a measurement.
{"material": "amorphous SiO₂/largely crystalline HfO₂ with an oxide layer of 50% La and 50% Lu, at 3.6×10¹⁴ cations/cm²", "family": "thinner and thicker dipole layers between amorphous silica and largely crystalline hafnia", "design": {"dopant": "Lu", "codopant": "La", "share": 50, "cations": 4}, "added_cations_1e14_per_cm2": {"La": 1.81, "Lu": 1.81}, "method": "Learned potentials made this structure. NEP89 quenched the two films, and PET-MAD relaxed them, and then, with every mass set to 25 u, melted the middle of the stack at 5000 K, held it at 3200 K for 4.5 ps, cooled it to 1400 K in 9 ps and then to 100 K, and relaxed it. r²SCAN at 500 eV (PAW, Γ point, dipole correction) then relaxed it for up to 12 steps, towards 0.12 eV/Å. Atoms tagged 0 stayed where the potentials put them, and those tagged 2 moved as one body. The undoped stacks' and crystalline oxides' values were calculated beforehand in the DFT code, with the same PAW files. A threshold shift is the vacuum step of a blank, which is the same stack with a layer of HfO₂, less this stack's. The blank's layer has as many cations as this one. What HSE06 adds to the blank is taken from a blank with eight. No cell was tested for whether bonds still join the silica to the hafnia.", "check_against_measurements": "At this dose the method failed its check. With La, Al and Y, mean shifts from the blank were 0.165 V off, where predicting no shift gives 0.166, though the three came out in the measured order. From the stack with no layer, which wasn't the check's zero, they were 0.05 V off. The measured values were interpolated or scaled from other doses, and the other elements and quantities are unchecked at this one. Measured with La alone, in other stacks: −55 mV for each 10¹⁴/cm² (Suarez-Segovia et al., IEEE Electron Device Letters), and −0.35 V from a cap of unknown dose (Sato et al., VLSI Symposium 2008). No measured shift was compared for Lu.", "limits": "There is no silicon channel, gate metal or fixed charge, and the layer was put at the interface by hand. The potentials have no explicit long-range electrostatics. PET-MAD's energies favour large dipoles more than r²SCAN's do, so it probably exaggerates differences between layers. The slab's free faces can set its gap. The melt's height is fixed by an assumed volume for each oxide, which the added thickness mostly repeats.", "note": "This is one small glass. Its step scatters from glass to glass by 0.6 to 1.2 V, depending on the layer, so only the mean of many is a prediction. A state's shares are as the DFT code divides it among the atoms, and another division would give other shares.", "zero_of_the_shifts": "The blank only adds HfO₂ to HfO₂, which should shift nothing, yet its vacuum step lies 0.21 ± 0.05 V from that of the stack with no layer, for an unknown cause. So the zero of these shifts is unsure by about that much, and those from the blank were mostly more negative than the measured ones.", "threshold_shift_of_all_cells_V": {"mean": -0.319, "standard_error": 0.07, "cells": 128, "mean_from_the_stack_with_no_layer": -0.106}, "r2SCAN": {"vacuum_step_hafnia_less_silica_eV": -1.481, "slab_gap_eV": 3.676, "highest_filled_state_shares": {"O": 0.94, "Si": 0.01, "Hf": 0.01, "La": 0.02, "Lu": 0.02}, "lowest_empty_state_shares": {"O": 0.39, "Si": 0.0, "Hf": 0.6, "La": 0.0, "Lu": 0.0}, "threshold_shift_V": 0.211, "largest_force_left_eV_per_angstrom": 0.127, "dopants": {"La": {"effective_coordination_number": 4.12, "oxygen_bond_angstrom": 2.358, "share_of_its_oxygens_on_Si": 0.67, "share_of_its_oxygens_on_Hf": 0.33}, "Lu": {"effective_coordination_number": 4.39, "oxygen_bond_angstrom": 2.116, "share_of_its_oxygens_on_Si": 0.5, "share_of_its_oxygens_on_Hf": 0.5}}, "Si_O_Si_bridges": 42, "oxygens_on_one_Si": 12, "O_O_bonds": 0}, "structure_from_the_learned_potentials": {"cell_angstrom": [10.5, 10.5, 28.0], "elements": "O O Si Si O O O O O Si O O O Si Si Si O O Si O Si O O Si O Si O Si O O O O O O O Si Si O Si O Si Si Si O O O Si Si O Si O O O O Si O O Si O O O O O O Si O O O O O Si O Hf O O O O Hf Hf Hf O O O O O Hf O Hf O Hf O O O O Hf Hf O O Hf O O O Hf Hf Hf O O O O Hf O O Hf O O Hf Hf O O O O O O O O Hf O Hf O O O O Hf O O O Hf Hf O Hf O O Hf O La O O O La O O Lu Lu O", "tags": "0101110001010011111010110011101101100000001000010100000110111011010100112212122211112121211122221212111212221122211211221221111211121221222112121111111111", "positions_angstrom": [[4.548, 9.423, 6.262], [9.851, 3.455, 9.361], [1.286, 8.733, 8.871], [0.595, 2.51, 9.744], [3.512, 1.963, 13.202], [6.906, 9.535, 11.709], [8.358, 1.677, 8.432], [8.595, 7.397, 7.725], [8.01, 4.345, 7.537], [5.282, 6.04, 10.015], [7.079, 8.586, 5.772], [0.492, 1.399, 10.97], [4.397, 6.359, 8.649], [4.321, 5.8, 7.152], [7.379, 8.176, 11.03], [3.264, 0.445, 13.716], [8.653, 8.493, 10.023], [6.262, 1.697, 9.782], [9.24, 6.081, 11.683], [0.946, 1.65, 8.414], [9.354, 7.281, 9.163], [2.76, 8.645, 8.183], [4.365, 3.091, 10.747], [3.208, 3.496, 13.687], [8.089, 6.135, 5.546], [7.242, 4.876, 6.192], [7.927, 7.071, 12.12], [3.315, 2.37, 9.806], [2.066, 10.315, 12.646], [6.336, 0.711, 5.29], [6.219, 7.347, 10.202], [4.207, 5.978, 11.227], [6.229, 2.314, 7.329], [6.684, 2.859, 12.116], [4.478, 4.618, 13.522], [0.662, 1.818, 6.803], [0.393, 9.435, 6.196], [3.767, 2.085, 8.264], [6.037, 2.273, 5.732], [2.039, 2.406, 6.227], [8.977, 3.139, 8.001], [6.831, 1.205, 8.33], [1.706, 0.3, 11.1], [0.237, 0.528, 5.897], [6.647, 10.227, 7.709], [4.456, 2.57, 5.591], [3.451, 2.866, 6.846], [9.465, 8.669, 15.191], [1.895, 8.942, 5.754], [3.443, 5.635, 12.608], [9.952, 2.892, 6.718], [6.951, 3.549, 5.22], [3.434, 4.455, 7.128], [9.718, 8.455, 5.603], [8.378, 7.651, 6.138], [3.027, 0.892, 10.421], [1.986, 3.309, 9.944], [3.227, 8.516, 6.609], [9.308, 9.521, 16.661], [8.915, 4.772, 12.505], [2.325, 4.406, 12.628], [3.613, 6.975, 6.282], [2.668, 3.414, 15.161], [6.178, 4.634, 10.068], [6.135, 9.835, 6.211], [9.056, 5.956, 10.034], [0.512, 7.299, 9.047], [2.928, 6.975, 13.281], [0.296, 9.447, 7.809], [5.799, 5.492, 6.586], [5.989, 3.074, 10.699], [1.337, 9.4, 10.361], [1.396, 0.14, 21.25], [5.23, 8.894, 20.771], [6.358, 7.066, 19.079], [0.027, 0.144, 22.723], [1.146, 7.189, 19.147], [9.233, 1.889, 22.35], [1.395, 7.14, 21.249], [9.233, 8.888, 22.353], [1.342, 8.896, 17.268], [9.093, 0.083, 18.892], [5.949, 7.28, 14.578], [9.125, 7.334, 18.567], [5.276, 7.143, 22.729], [7.629, 6.867, 17.258], [8.087, 0.139, 22.779], [4.969, 5.345, 18.597], [2.508, 1.89, 20.966], [10.338, 5.572, 18.655], [3.84, 7.226, 18.97], [6.233, 1.84, 17.106], [0.028, 7.143, 22.724], [8.087, 3.64, 22.777], [3.98, 8.888, 22.354], [6.644, 7.14, 21.255], [9.09, 9.634, 13.945], [10.48, 5.396, 20.766], [5.417, 8.925, 15.239], [7.756, 1.89, 20.967], [3.835, 3.446, 18.516], [6.56, 8.747, 17.197], [7.434, 3.549, 16.981], [1.395, 3.64, 21.25], [5.106, 8.827, 18.631], [8.087, 7.139, 22.78], [5.276, 0.142, 22.728], [7.756, 5.391, 20.966], [4.603, 10.046, 13.701], [5.098, 1.924, 18.724], [7.758, 8.889, 20.967], [5.276, 3.642, 22.729], [3.98, 5.389, 22.355], [8.748, 5.005, 17.613], [0.708, 3.677, 19.011], [3.98, 1.889, 22.356], [7.646, 0.223, 17.295], [8.824, 2.061, 17.384], [10.481, 8.894, 20.767], [5.23, 5.395, 20.772], [3.935, 0.245, 18.358], [0.027, 3.641, 22.722], [2.835, 3.641, 22.777], [8.524, 7.354, 15.571], [1.315, 1.791, 17.202], [10.398, 1.754, 18.643], [6.375, 3.647, 19.096], [6.645, 0.139, 21.256], [6.399, 0.091, 19.073], [0.462, 8.123, 14.954], [6.859, 10.409, 15.354], [2.835, 0.14, 22.778], [2.482, 7.16, 17.476], [10.48, 1.895, 20.765], [2.509, 8.89, 20.963], [1.164, 0.134, 19.116], [9.232, 5.39, 22.352], [6.644, 3.64, 21.255], [5.229, 1.895, 20.771], [2.358, 0.078, 17.127], [3.626, 5.56, 17.093], [2.834, 7.14, 22.777], [10.295, 8.995, 18.606], [2.508, 5.39, 20.965], [7.432, 0.587, 13.163], [2.654, 0.314, 15.197], [0.073, 6.9, 11.992], [3.939, 8.654, 16.76], [6.952, 5.137, 13.585], [7.511, 3.562, 15.1], [1.062, 5.671, 17.107], [2.243, 3.849, 17.081], [1.232, 8.115, 13.08], [6.28, 5.35, 17.036]]}, "structure_after_r2SCAN": {"cell_angstrom": [10.5, 10.5, 28.0], "elements": "O O Si Si O O O O O Si O O O Si Si Si O O Si O Si O O Si O Si O Si O O O O O O O Si Si O Si O Si Si Si O O O Si Si O Si O O O O Si O O Si O O O O O O Si O O O O O Si O Hf O O O O Hf Hf Hf O O O O O Hf O Hf O Hf O O O O Hf Hf O O Hf O O O Hf Hf Hf O O O O Hf O O Hf O O Hf Hf O O O O O O O O Hf O Hf O O O O Hf O O O Hf Hf O Hf O O Hf O La O O O La O O Lu Lu O", "tags": "0101110001010011111010110011101101100000001000010100000110111011010100112212122211112121211122221212111212221122211211221221111211121221222112121111111111", "positions_angstrom": [[4.548, 9.423, 6.262], [9.839, 3.478, 9.352], [1.286, 8.733, 8.871], [0.583, 2.54, 9.72], [3.5, 1.996, 13.184], [6.771, 9.508, 11.583], [8.358, 1.677, 8.432], [8.595, 7.397, 7.725], [8.01, 4.345, 7.537], [5.336, 6.036, 9.966], [7.079, 8.586, 5.772], [0.454, 1.43, 10.935], [4.397, 6.359, 8.649], [4.321, 5.8, 7.152], [7.376, 8.18, 10.972], [3.156, 0.483, 13.665], [8.695, 8.504, 10.029], [6.249, 1.687, 9.776], [9.211, 6.07, 11.648], [0.946, 1.65, 8.414], [9.358, 7.281, 9.157], [2.76, 8.645, 8.183], [4.35, 3.122, 10.708], [3.079, 3.522, 13.627], [8.089, 6.135, 5.546], [7.242, 4.876, 6.192], [7.899, 7.069, 12.081], [3.291, 2.389, 9.788], [1.947, 10.398, 12.624], [6.336, 0.711, 5.29], [6.296, 7.32, 10.077], [4.399, 5.965, 11.3], [6.229, 2.314, 7.329], [6.627, 2.941, 12.052], [4.362, 4.632, 13.604], [0.662, 1.818, 6.803], [0.393, 9.435, 6.196], [3.767, 2.085, 8.264], [6.037, 2.273, 5.732], [2.039, 2.406, 6.227], [8.977, 3.139, 8.001], [6.831, 1.205, 8.33], [1.658, 0.338, 11.062], [0.237, 0.528, 5.897], [6.647, 10.227, 7.709], [4.456, 2.57, 5.591], [3.451, 2.866, 6.846], [9.218, 8.738, 15.039], [1.895, 8.942, 5.754], [3.449, 5.648, 12.578], [9.952, 2.892, 6.718], [6.951, 3.549, 5.22], [3.434, 4.455, 7.128], [9.718, 8.455, 5.603], [8.378, 7.651, 6.138], [2.999, 0.918, 10.421], [1.971, 3.336, 9.912], [3.227, 8.516, 6.609], [8.977, 9.591, 16.502], [8.893, 4.756, 12.468], [2.323, 4.442, 12.476], [3.613, 6.975, 6.282], [2.322, 3.41, 14.994], [6.188, 4.61, 9.932], [6.135, 9.835, 6.211], [9.031, 5.948, 10.005], [0.512, 7.299, 9.047], [2.922, 7.012, 13.21], [0.296, 9.447, 7.809], [5.799, 5.492, 6.586], [5.966, 3.096, 10.616], [1.32, 9.409, 10.362], [0.882, 0.114, 21.08], [4.717, 8.869, 20.601], [5.869, 7.012, 18.864], [-0.486, 0.118, 22.553], [0.643, 7.162, 18.983], [8.719, 1.864, 22.18], [0.881, 7.114, 21.079], [8.719, 8.863, 22.183], [0.949, 8.882, 17.143], [8.635, 0.052, 18.772], [5.878, 7.196, 15.002], [8.63, 7.34, 18.284], [4.762, 7.117, 22.559], [7.128, 6.86, 16.868], [7.574, 0.114, 22.608], [4.518, 5.323, 18.417], [1.994, 1.864, 20.796], [9.818, 5.581, 18.447], [3.352, 7.2, 18.845], [5.781, 1.804, 16.967], [-0.486, 7.117, 22.553], [7.574, 3.615, 22.607], [3.466, 8.863, 22.184], [6.13, 7.115, 21.085], [8.734, 9.697, 13.837], [9.967, 5.37, 20.596], [5.094, 8.904, 15.217], [7.242, 1.865, 20.796], [3.352, 3.41, 18.336], [6.19, 8.792, 17.124], [6.97, 3.515, 16.831], [0.882, 3.615, 21.079], [4.662, 8.783, 18.493], [7.573, 7.114, 22.61], [4.762, 0.116, 22.557], [7.243, 5.366, 20.796], [4.422, 9.993, 13.571], [4.616, 1.901, 18.562], [7.244, 8.864, 20.797], [4.762, 3.616, 22.559], [3.466, 5.364, 22.185], [8.278, 5.009, 17.343], [0.214, 3.663, 18.829], [3.467, 1.863, 22.186], [7.229, 0.231, 17.202], [8.368, 2.064, 17.284], [9.967, 8.869, 20.596], [4.716, 5.369, 20.602], [3.463, 0.211, 18.243], [-0.486, 3.616, 22.551], [2.321, 3.615, 22.607], [8.415, 7.348, 15.422], [0.858, 1.764, 17.004], [9.953, 1.734, 18.475], [5.895, 3.612, 18.945], [6.131, 0.114, 21.085], [5.92, 0.089, 18.942], [0.264, 8.332, 14.748], [6.482, 10.394, 15.279], [2.322, 0.114, 22.608], [2.029, 7.134, 17.341], [9.967, 1.869, 20.594], [1.995, 8.865, 20.793], [0.703, 0.126, 18.951], [8.718, 5.364, 22.181], [6.13, 3.615, 21.085], [4.715, 1.87, 20.601], [1.927, 0.076, 16.997], [3.165, 5.541, 16.932], [2.321, 7.114, 22.606], [9.83, 8.959, 18.425], [1.994, 5.365, 20.794], [7.089, 0.607, 13.099], [2.567, 0.366, 15.149], [0.063, 6.856, 11.947], [3.571, 8.601, 16.632], [6.887, 5.047, 13.455], [7.12, 3.403, 14.948], [0.589, 5.669, 16.937], [1.763, 3.836, 16.906], [1.197, 8.15, 12.954], [5.808, 5.256, 16.855]]}, "run_times": ["melt and quench of 2 cells with the learned potential PET-MAD, 64 runs (154 atoms): 2,233 to 4,545 s each on 4 vCPUs (AMD EPYC, Intel Xeon).", "r²SCAN relaxation, 128 runs (154 atoms): 103 to 852 s each on 16 vCPUs (AMD EPYC, Intel Xeon).", "HSE06 single point, 4 runs (154 atoms): 422 to 694 s each on 16 vCPUs (AMD EPYC)."]}